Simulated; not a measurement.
{"step": "Mo(C6H6)* → Mo(cyclo[CCHCHCHCHCH])* + H*", "covered_by": "Si*, 24 in the cell, or 17.7 a nm²", "abbreviations": {"C6H6": "benzene, C6H6"}, "face": "Mo₃Si(110)", "about": "Part of a network of reactions for the thermal atomic layer deposition of Mo3Si on itself. The slab was cut from the crystal at rev-vdW-DF2's lattice (a = 4.891 Å), and is 6.7 Å thick, with its lowest 44% of atoms held and Si outermost. In rev-vdW-DF2 it had the lowest surface energy of 15 endings of 5 low-index faces that aren't polar, each in its smallest cell, at chemical potentials midway between those of the film's equilibria with its two neighbouring solids. In rev-vdW-DF2's tests of this slab with Cl, CO and an adatom, a finer k-mesh than the energies' moved an energy of adsorption by up to 0.008 eV (0.5%), a wider cell (where the site was the same) by 0.005 eV (0.3%), and more held layers by 0.05 eV (3.1%), where the percentages are of those energies' mean size.", "method": "Plane-wave PAW DFT in our DFT code. rev-vdW-DF2 made the structures and vibrations, from starts that learned potentials proposed, and r²SCAN+rVV10, optB88-vdW and RPBE are single points on those structures. optB88-vdW is close kin to rev-vdW-DF2, so their agreement shows little. RPBE has no dispersion, so it binds large fragments too weakly, to the slab and to each other. A star marks what is adsorbed. Energies are electronic, with no zero-point energy unless they say so. PET-MAD ran with D3 dispersion. The slab is Mo48Si24, with its lowest 32 atoms held, in a cell of 1.35 nm² by 27.5 Å, with a dipole correction. Its k-mesh is 2×2 shifted for structures and 3×3 shifted for energies, which are extrapolated from a Gaussian smearing of 0.2 eV. Each energy had a search for lower electronic states. rev-vdW-DF2's also tested for a magnet, and the other methods have spin only where it found one. In a bond or a structure the slab's atoms are marked (s) and the layer's (l), and z is from the slab's highest atom under the layer alone. Atoms count as bonded within 1.22 times the sum of their covalent radii plus 0.1 Å, and hollows of different stacking aren't told apart. Wavenumbers are with the slab held still, so by the reduced mass the stretch of a bond to one of its atoms is too low, by up to about half where that atom is much the lighter. The layer is held still too, so the stretch of a heavy atom's bond to one of its light atoms can be several times too low. The layer serves as the surface. Its atoms stay near their places in the lowest arrangement found in which all touch the slab, and none of the slab's moves by over about 1.8 Å. Each energy is taken against that layer alone. Whatever the equation names is added to the whole layer. Whether such a layer would form, or last at a process's temperature, isn't tested here. Each reactant and product is at its lowest found, in a cell of its own with the whole layer.", "the_layer_alone_in_rev-vdW-DF2": {"copies_by_their_bonds": {"Si to 1 Si": 7, "Si to 3 Mo and 2 Si": 5, "Si to 2 Mo and 2 Si": 4, "Si to 1 Mo": 3, "Si to 2 Mo and 1 Si": 2, "Si to 3 Mo and 1 Si": 2, "Si to 3 Mo and 3 Si": 1}, "contacts_of_bonding_length_between_copies": {"Si–Si": 40}}, "search": "The learned potential PET-MAD began 18 scans and 40 guesses with the bonds half made, and refined the lowest. Another search began from a low pose of Mo(C6H6)* that DFT had relaxed, and DFT also tried pulling that apart. DFT tried only the lowest few paths, and a lower one may exist. Moves between sites are taken to be faster than the step.", "known_errors": ["Against 15 barriers of small molecules on Ru, Rh, Ir and NiAl, derived from measurements (three are those of functionals that match molecular beams, one of them RPBE), the mean absolute error was 0.41 eV (46% of the mean size) in rev-vdW-DF2, 0.50 (55%) in r²SCAN+rVV10, 0.35 (39%) in optB88-vdW and 0.16 (18%) in RPBE. On average rev-vdW-DF2 put the 7 from the gas 0.56 eV (77%) too low, the 5 splittings on the surface 0.29 eV (31%) too low and the 3 recombinations 0.28 eV (22%) too high. In rev-vdW-DF2, 29 differences between them of over 0.2 eV (0.87 on average) were 58% off, and 86% had the right sign. So rev-vdW-DF2 missed our pass mark (0.2 eV and 25%, with differences under 50% off and 85% right in sign). RPBE met it. Trends between faces are barely tested. No measured case had a halogen, a precursor or a large ligand, or was on Mo or a silicide.", "In all 26 whole reactions that were checked against tabulated enthalpies (of metal halides, carbonyls and RuO₄), all four methods put the way from the gaseous precursor to the film too far uphill, by a mean 1.6 to 1.9 eV a molecule (47% to 57% of the mean size). Their spread doesn't show this error, and how it's shared among the steps is unknown.", "That check is of clean faces. Among spectators only two values were checked, water's binding among O on Ru and CO's barrier to burning among O on Rh (with 0.44 of a layer, against the measured 0.5), and the mean absolute error was 0.18 eV (20% of the mean size) in rev-vdW-DF2, 0.33 (37%) in r²SCAN+rVV10, 0.18 (21%) in optB88-vdW and 0.27 (30%) in RPBE. These are too few for a pass.", "A lower arrangement may exist. A fragment that is no step's reactant has seldom had such a start.", "Of 161 random states and tops on covered faces, a search twice as long from another seed found one lower by over 0.1 eV for 29 (18%), by 1.12 eV at most, and only a higher one for 25. It found one for 1 of the 2 that had none.", "In 14 random cases with no spin in the narrower cells, VASP's r²SCAN+rVV10 gave the saddles' heights over their two ends within 0.008 eV of this program's on average (1.0% of their mean size), and 0.04 eV at worst."], "outcome": "The top is a saddle that was converged on DFT's forces, with a negative curvature along its mode. DFT relaxations from its two sides gave the structures before and after it. Those could stop at 0.05 eV/Å, so either may be a shelf and no true minimum.", "top_above_the_reactants_eV": {"covered": {"rev-vdW-DF2": 1.79, "r²SCAN+rVV10": 2.02, "optB88-vdW": 1.66, "RPBE": 1.39, "range": "0.63 eV, 37% of their mean size (0.36 eV without RPBE)"}, "clean": {"rev-vdW-DF2": 1.67, "r²SCAN+rVV10": 1.75, "optB88-vdW": 1.75, "RPBE": 1.85}}, "top_above_the_products_eV": {"covered": {"rev-vdW-DF2": 1.71, "r²SCAN+rVV10": 2.19, "optB88-vdW": 1.61, "RPBE": 1.31, "range": "0.88 eV, 52% of their mean size (0.58 eV without RPBE)"}, "clean": {"rev-vdW-DF2": 1.13, "r²SCAN+rVV10": 1.24, "optB88-vdW": 1.12, "RPBE": 1.05}}, "reaction_energy_eV": {"covered": {"rev-vdW-DF2": 0.09, "r²SCAN+rVV10": -0.17, "optB88-vdW": 0.05, "RPBE": 0.09, "range": "0.26 eV, of values near zero (0.26 eV without RPBE)", "signs": "differ"}, "clean": {"rev-vdW-DF2": 0.54, "r²SCAN+rVV10": 0.52, "optB88-vdW": 0.63, "RPBE": 0.8}}, "rise_of_the_top_from_the_clean_face_eV": {"rev-vdW-DF2": 0.11, "r²SCAN+rVV10": 0.12, "optB88-vdW": -0.11, "RPBE": -0.5, "range": "0.62 eV, 295% of their mean size (0.23 eV without RPBE)", "signs": "differ"}, "rates": {"about": "By transition-state theory, at kT/h over the highest in free energy of the top and the two sides, with no tunnelling, diffusion or count of equivalent paths. Where two fragments meet, a constant is per site, and is to be multiplied by both coverages. The adsorbate's atoms vibrate harmonically on a rigid slab, with imaginary modes and those under 50 cm⁻¹ raised to that, which understates the entropy of what is loosely bound. They leave out the layer's own vibrations and the entropy of its arrangements.", "°C": [200, 300, 400], "forward": {"rev-vdW-DF2_zero_point_change_to_the_top_eV": -0.18, "rev-vdW-DF2_prefactor_over_the_top_at_300_°C_per_s": "4.9e+13", "log10_rate_constant_per_s": {"rev-vdW-DF2": [-3.6, -0.5, 1.7], "r²SCAN+rVV10": [-6.0, -2.5, 0.0], "optB88-vdW": [-2.1, 0.7, 2.7], "RPBE": [0.7, 3.0, 4.7], "range": [6.7, 5.5, 4.7], "range_without_RPBE": [3.9, 3.2, 2.7]}}, "backward": {"rev-vdW-DF2_zero_point_change_to_the_top_eV": -0.06, "rev-vdW-DF2_prefactor_over_the_top_at_300_°C_per_s": "2.4e+14", "log10_rate_constant_per_s": {"rev-vdW-DF2": [-3.2, -0.1, 2.1], "r²SCAN+rVV10": [-8.4, -4.3, -1.5], "optB88-vdW": [-2.2, 0.8, 2.9], "RPBE": [1.0, 3.4, 5.1], "range": [9.4, 7.7, 6.6], "range_without_RPBE": [6.2, 5.1, 4.4]}}}, "in_rev-vdW-DF2": {"apart": {"Mo(C6H6)*": "Mo to 5 Si", "Mo(cyclo[CCHCHCHCHCH])*": "Mo to 4 Si; C to 1 Si", "H*": "H to 1 Si"}, "along_the_path": {"before": {"eV_against_the_top_on_the_structures_mesh": -0.95, "parting_C12–H13_Å": 1.09, "bonded": "Mo to 1 Mo and 6 Si"}, "top": {"eV_against_the_top_on_the_structures_mesh": 0.0, "parting_C12–H13_Å": 1.55, "bonded": "Mo to 7 Si; H to 1 Si"}, "after": {"eV_against_the_top_on_the_structures_mesh": -0.2, "parting_C12–H13_Å": 2.31, "bonded": "Mo to 7 Si; H to 1 Si"}}, "at_the_top": {"bonds_to_the_slab_Å": {"Mo1–Si(l)": [2.52, 2.53, 2.53, 2.55, 2.57, 2.63, 2.84], "H13–Si(l)": [1.88]}, "own_bonds_Å": {"C2–C4": 1.39, "C4–C6": 1.4, "C6–C8": 1.4, "C8–C10": 1.4, "Mo1–C12": 2.25, "C2–C12": 1.41, "C10–C12": 1.41, "Mo1–H13": 1.85}, "bader_charge_e": 0.0, "bader_charges_e": {"Mo1": 0.5, "C2": -0.02, "C4": -0.02, "C6": -0.02, "C8": -0.02, "C10": -0.03, "C12": -0.28}, "work_function_eV": {"the_layer_alone": 4.65, "with_it": 4.54}, "wavenumbers_cm-1": "774i 32 52 65 127 150 158 201 214 266 386 469 605 627 684 720 735 822 884 947 968 983 989 1036 1068 1149 1174 1278 1319 1413 1416 1451 1549 1562 3044 3046 3074 3081 3099", "structure_Å": "Mo1 0.00 0.00 2.84; C2 -1.06 0.52 5.81; H3 -1.69 1.26 5.32; C4 -1.30 0.21 7.15; H5 -2.12 0.71 7.68; C6 -0.50 -0.71 7.82; H7 -0.68 -0.95 8.87; C8 0.56 -1.31 7.13; H9 1.22 -2.02 7.65; C10 0.80 -1.01 5.79; H11 1.64 -1.49 5.29; C12 -0.03 -0.12 5.09; H13 0.74 0.94 4.25; Si(l) 1.63 2.29 3.29; Si(l) -0.93 -1.18 0.75; Si(l) -0.16 2.25 1.70; Si(l) 1.73 -1.83 2.42; Si(l) -2.31 0.95 2.43; Si(l) 2.08 0.66 1.58; Si(l) -1.30 -2.28 2.87"}}, "notes": ["The two faces' tops are bound in unlike ways, so their difference includes a change of path."], "doubts": ["Some of these results are doubtful; see the notes after them."], "notes_on_the_results": {"doubts": ["Mo(cyclo[CCHCHCHCHCH])* moves an atom of the slab or the layer by 1.52 Å, so it doesn't simply lie on the face as that was cut.", "H* moves an atom of the slab or the layer by 1.45 Å, so it doesn't simply lie on the face as that was cut.", "The top moves distant atoms of the slab or the layer by up to 0.54 Å, so its energy may include a change of the face itself."]}, "run_times": ["a search for a fragment's layers with the learned potential PET-MAD (104 atoms): 2,033 s on 16 vCPUs (AMD EPYC).", "anneals by molecular dynamics, and relaxations with a learned potential, and not DFT (96 atoms): 96 s on one shared H100.", "relaxations with a learned potential, and not DFT (96 atoms): 3 s on one shared H100.", "rev-vdW-DF2 relaxation of a slab in our DFT code, 5 runs (96 atoms): 106 to 331 s each on 16 vCPUs (AMD EPYC, Intel Xeon).", "rev-vdW-DF2 single point on a slab in our DFT code, with a search for lower electronic states, 4 runs (96 to 109 atoms): 53 to 667 s each on 16 vCPUs (AMD EPYC, Intel Xeon).", "a search for a fragment's poses with the learned potential PET-MAD (109 atoms): 1,141 s on 16 vCPUs (AMD EPYC).", "a search for a step's saddles with the learned potential PET-MAD, 2 runs (109 atoms): 1,385 to 1,525 s each on 16 vCPUs (Intel Xeon).", "rev-vdW-DF2 search for a saddle and its ends in our DFT code, with the learned potential PET-MAD choosing the steps, 3 runs (109 atoms): 1,648 to 5,194 s each on 16 vCPUs (AMD EPYC, Intel Xeon).", "r²SCAN+rVV10 single point on a slab in our DFT code, with a search for lower electronic states, 2 runs (96 to 109 atoms): 182 to 470 s each on 16 vCPUs (AMD EPYC, Intel Xeon).", "optB88-vdW single point on a slab in our DFT code, with a search for lower electronic states, 2 runs (96 to 109 atoms): 70 to 84 s each on 16 vCPUs (AMD EPYC, Intel Xeon).", "RPBE single point on a slab in our DFT code, with a search for lower electronic states, 2 runs (96 to 109 atoms): 76 to 131 s each on 16 vCPUs (Intel Xeon).", "rev-vdW-DF2 force constants of an adsorbate by finite differences in our DFT code, 3 runs (109 atoms): 635 to 719 s each on 16 vCPUs (AMD EPYC, Intel Xeon)."]}